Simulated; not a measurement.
{"formula": "MgCr2S4", "space_group": "Fd-3m", "property": "electronic permittivity and Born charges", "method": {"name": "HSE06 perturbation theory, with the ions held, on the structure from r²SCAN, in its magnetic order", "program": "dft", "known_error": "In our tests of HSE06 on 15 magnetic insulators, beside four in which it gave no value or didn't finish, the electronic permittivity was typically 6% from the measured one, and no crystal's mean error was much over 10%, except in two compounds of Eu, whose values were 20 and 51% too high."}, "notes": ["The indices and the reflectance, at normal incidence, hold well below the gap and above the vibrations, and the polarisability is by Clausius and Mossotti's relation.", "Tensors have x along a and y in the plane of a and b, and a Born tensor is that of the atom at its site's listed position, with a row for each direction of the field.", "The structure's stability wasn't tested in HSE06.", "The remaining notes are on the crystal's structure and ground state.", "r²SCAN can choose the wrong magnetic order, or give one to a crystal that really has none."], "caution": "Some of these results are doubtful; see the notes after them.", "structure": {"origin_choice": 2, "cell": {"a": 10.179}, "sites": [["Mg", "8a", 0.125, 0.125, 0.125], ["Cr", "16d", 0.5, 0.5, 0.5], ["S", "32e", 0.2626, 0.2626, 0.2626]], "relaxed_in": "r²SCAN", "starting_structure": "a calculated one from the Materials Project"}, "values": {"electronic_permittivity": 6.59, "refractive_index": 2.57, "principal_refractive_indices": [2.568, 2.568, 2.568], "birefringence": 0.0, "reflectance_below_the_gap": 0.193, "electronic_polarisability_Å3_per_formula_unit": 20.5, "electronic_permittivity_tensor": [[6.59, 0, 0], [0, 6.59, 0], [0, 0, 6.59]], "born_charges_e": [{"site": "Mg", "mean": 2.24}, {"site": "Cr", "mean": 2.32, "tensor": [[2.32, 0.81, 0.81], [0.81, 2.32, 0.81], [0.81, 0.81, 2.32]]}, {"site": "S", "mean": -1.72, "tensor": [[-1.72, 0.07, 0.07], [0.07, -1.72, 0.07], [0.07, 0.07, -1.72]]}]}, "ground_state": {"method": "r²SCAN", "program": "dft", "energy_above_hull_meV_per_atom": 0, "magnetic_order": "ferromagnetic"}, "notes_on_the_results": {"notes": ["Those differ slightly, which adds to the error of any difference between the runs, and can by itself fail a check.", "The field's first k-mesh was too coarse, so HSE06's response is from a finer one.", "The remaining notes are on the crystal's structure and ground state.", "Without a U, the gap in r²SCAN of a compound with moments on an open d shell can be several times too narrow."]}, "run_times": {"this_property": ["HSE06 single point (14 atoms, 16 k-points, spin-polarised): 17 s on 16 vCPUs (Intel Xeon).", "HSE06 DFPT permittivity and Born charges with their ground state (14 atoms, 16 k-points, 32-point k-mesh for the field's response in a reduced basis, 2×2×2 k-mesh for the exact exchange in that response, spin-polarised): 16 min on 32 vCPUs (Intel Xeon).", "HSE06 DFPT permittivity and Born charges with their ground state (14 atoms, 4×4×4 k-mesh, further k-points of its own for the field's response, spin-polarised): 5.5 min on 32 vCPUs (Intel Xeon).", "Together these used 11 vCPU-hours."]}}